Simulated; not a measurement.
{"formula": "Tl2Cd3Br8", "space_group": "C2/m", "property": "orbital make-up of the electronic states", "method": {"name": "r²SCAN+rVV10, with Löwdin's projections of the states", "program": "our DFT code", "known_error": "In our tests on 61 crystals, our DFT code and VASP agreed within 0.05 eV on a centre and 1 point on a share nine times in ten, but another choice of orbitals often changes a share by 10 to 60% of itself, and typically moves a centre by 0.1 eV, or by 0.3 for an early metal's d and 0.7 for a metal's p."}, "notes": ["Our DFT code projects the states on free atoms' orbitals, made orthogonal by Löwdin's method, and our own script averages over energy, so counts and shares are approximate.", "A shell's centre is the mean energy of the middle 80% of its filled states, over all its element's atoms, and its marks are the means around their 10% and 90% points. Its count includes its share of the bonds, so a formally empty shell has one too.", "In our tests against measurement (in arXiv:1505.05245 and arXiv:2007.11150), r²SCAN put the d states of Zn and Cd 1.6 to 3.2 eV too high.", "Energies are from the valence-band top, and states are counted down to −17 eV. A shell may have gaps between its marks, so its centre is a mean and needn't be a level. Weight in a distant band can pull a mark far out, and the centre too.", "The shares of the highest filled and the lowest empty state are means over any states that are degenerate with them. Those within 0.3 eV can differ, since a flatter band nearby can outweigh that state.", "These states are calculated without spin–orbit coupling, which would split Br 4p and Tl 6p.", "The remaining notes are on the crystal's structure and ground state.", "Without spin–orbit coupling, the gap in r²SCAN+rVV10 of a halide of Tl or Pb is typically about 10% too narrow.", "With spin–orbit coupling a gap in r²SCAN+rVV10 is usually too narrow, so it needn't be nearer the real one than the gap without."], "caution": "Some of these results are doubtful; see the notes after them.", "values": {"filled_shells": {"Tl 6s": {"electrons_per_atom": 2.0, "centre_eV": -3.34, "lower_mark_eV": -4.6, "upper_mark_eV": -0.3}, "Tl 6p": {"electrons_per_atom": 0.8, "centre_eV": null, "lower_mark_eV": null, "upper_mark_eV": -1.1}, "Cd 4d": {"electrons_per_atom": 10.0, "centre_eV": -7.43, "lower_mark_eV": -7.6, "upper_mark_eV": -7.3}, "Br 4p": {"electrons_per_atom": 5.6, "centre_eV": -1.73, "lower_mark_eV": -3.7, "upper_mark_eV": -0.6}}, "shares_within_0.3_eV_of_the_valence_band_top_percent": {"Br 4p": 74, "Tl 6s": 23, "Cd 4d": 1, "the rest": 1}, "shares_within_0.3_eV_of_the_conduction_band_bottom_percent": {"Tl 6p": 29, "Br 4p": 17, "the rest": 54}, "shares_of_the_highest_filled_state_percent": {"Br 4p": 75, "Tl 6s": 23, "Cd 4d": 1, "the rest": 1}, "shares_of_the_lowest_empty_state_percent": {"Tl 6p": 37, "Br 4p": 11, "the rest": 52}}, "structure": {"cell": {"a": 15.87, "b": 8.057, "c": 7.083, "beta": 107.26}, "sites": [["Tl", "4i", 0.2608, 0, 0.8332], ["Cd", "2a", 0, 0, 0], ["Cd", "4h", 0, 0.259, 0.5], ["Br", "4i", 0.1027, 0, 0.4015], ["Br", "4i", 0.3874, 0, 0.5513], ["Br", "8j", 0.0996, 0.2404, 0.8943]], "relaxed_in": "r²SCAN+rVV10", "starting_structure": "a calculated one from the Alexandria database"}, "ground_state": {"method": "r²SCAN+rVV10", "program": "our DFT code", "energy_above_hull_meV_per_atom": 49, "magnetic_order": "none"}, "notes_on_the_results": {"notes": ["Part of Tl 6p lies far down, among the s bands, which pull its lower mark down to −14.1 eV, and can pull its centre too, which comes out at −4.41 eV, so neither is given as a value.", "The rest of the states lies in shells that aren't named, such as most elements' outer s, or in no orbital, as between the atoms. At the conduction-band bottom it is so large that the named shells are a poor description. Most metals' empty p shells aren't projected on, so their neighbours' counts and shares take in part of that weight."]}, "run_times": {"this_property": ["Our DFT code, r²SCAN+rVV10 single point with density of states (13 atoms, 4×4×4 k-mesh, 8×8×8 k-mesh for the density of states): 51 s on 16 vCPUs (Intel Xeon)."]}}